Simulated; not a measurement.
{"formula": "GdFe2", "space_group": "Fd-3m", "property": "relaxed structure and ground state", "method": {"name": "B3LYP", "program": "dft", "in_general": "The crystal is relaxed with density functional theory in a plane-wave PAW code, using B3LYP, a hybrid functional that was fitted to molecules, with a fifth of exact exchange, with spin. DFT starts from a learned potential's guess (PET-MAD or PET-OMat) where that lies near the starting structure, and from the starting structure too where the guess goes far. A few collinear magnetic orders are tried wherever a moment survives, and the relaxation keeps the starting symmetry unless such an order lowers it. All this is at 0 K, for perfectly ordered crystals, without zero-point energy, spin–orbit coupling, a Hubbard U or long-range dispersion forces. Here r²SCAN relaxes each crystal first and searches its magnetic orders. B3LYP then relaxes it again on a coarser k-mesh, and its energy is corrected to the usual mesh by the change that r²SCAN shows between the two. In HSE06, where we tested it, that leaves an error of about 2 meV per atom in an insulator, and up to 20 in a metal. Where both functionals give a crystal no moments and a gap of over 0.15 eV, and r²SCAN shows that the coarser mesh displaces its structure, that is corrected in the same way.", "caveats": ["In a magnetic alloy or element, B3LYP has several states of the d orbitals, and one of lower symmetry may lie below this one. In our tests in HSE06 one did in four of eight such metals, by 0.04 to 0.21 eV per atom. Opposed spins can themselves lower the symmetry and reach such a state, so the difference between the two orders may be off by as much."]}, "notes": ["In a magnetic alloy or element, B3LYP has several states of the d orbitals, and one of lower symmetry may lie below this one. In our tests in HSE06 one did in four of eight such metals, by 0.04 to 0.21 eV per atom. Opposed spins can themselves lower the symmetry and reach such a state, so the difference between the two orders may be off by as much.", "B3LYP began from r²SCAN's result, and ran on a coarser k-mesh. Its energy is corrected to the usual mesh by the change that r²SCAN shows between the two, which in a metal leaves it uncertain by 5 to 20 meV per atom."], "structure": {"origin_choice": 2, "cell": {"a": 7.522}, "sites": [["Gd", "8a", 0.125, 0.125, 0.125], ["Fe", "16d", 0.5, 0.5, 0.5]], "relaxed_in": "B3LYP", "starting_structure": "a calculated one from the Materials Project", "before_relaxation": {"space_group": "Fd-3m", "origin_choice": 2, "cell": {"a": 7.38}, "sites": [["Gd", "8a", 0.125, 0.125, 0.125], ["Fe", "16d", 0.5, 0.5, 0.5]]}}, "values": {"volume_Å3_per_atom": 17.74, "density_g_per_cm3": 8.39, "formation_energy_eV_per_atom": 0.045, "band_gap_eV": 0.0, "magnetic_order": "ferrimagnetic", "net_spin_moment_μB_per_formula_unit": 3.19, "largest_atomic_spin_moment_μB": 7.7}, "notes_on_the_results": {"notes": ["Relaxed GdFe₂: space group Fd-3m, 6 atoms in the primitive cell, 17.74 Å³ per atom, 8.39 g/cm³", "Neighbours: Gd has 12 Fe at 3.12 Å and 4 Gd at 3.26 Å. Fe has 6 Fe at 2.66 Å and 6 Gd at 3.12 Å [icosahedron].", "Formation energy: 0.045 eV per atom, from ferromagnetic hcp Gd (space group P6_3/mmc) and ferromagnetic bcc Fe (space group Im-3m).", "Magnetism: ferrimagnetic, with a net moment of 3.19 μB per formula unit (μ₀M = 0.699 T). Spins are parallel out to 2.66 Å, and opposed in all of the Fe–Gd pairs at 3.12 Å and in none of the Gd–Gd pairs at 3.26 Å. The moments within atomic spheres, whose radii are about 0.4 of each atom's shortest bond and so grow with it, are Gd 7.70, Fe −2.80 μB. r²SCAN searched the magnetic orders from 11 collinear starts, and its best with opposed spins was then relaxed in B3LYP, as were parallel spins. In B3LYP it lies 189 meV per Gd or Fe atom below them, give or take 20 on these k-meshes. In r²SCAN itself, the best order with opposed spins lies 206 meV per Gd or Fe atom below parallel spins.", "r²SCAN had relaxed the crystal to 16.77 Å³ per atom.", "Band gap (B3LYP): none, so it is a metal."]}, "run_times": {"this_calculation": ["r²SCAN single point, 20 runs (spin-polarised): from 4 s (6 atoms, 5×5×5 k-mesh) to 26 s (12 atoms, 256 k-points, light settings) on 4 vCPUs (AMD EPYC), summing to 4.2 min.", "r²SCAN single point, 2 runs (12 atoms, 216 k-points, spin-polarised, light settings): 14 to 26 s each on 16 vCPUs (AMD EPYC).", "r²SCAN relaxation, 3 runs (6 atoms, spin-polarised, 5 steps): from 7 s (7×7×7 k-mesh) to 18 s (432 k-points) on 4 vCPUs (AMD EPYC), summing to 42 s.", "r²SCAN relaxation (12 atoms, 245 k-points, spin-polarised, 7 steps): 54 s on 16 vCPUs (AMD EPYC).", "B3LYP single point, 4 runs (6 atoms, 5×5×5 k-mesh, spin-polarised): 61 s to 2.4 min each on 16 vCPUs, summing to 7.5 min.", "PBEsol+U single point, 4 runs (6 atoms, 3×3×3 k-mesh, spin-polarised): 3 to 4 s each on 4 vCPUs (AMD EPYC), summing to 15 s.", "PBEsol+U search for the lowest filling of the orbitals, 2 runs (6 atoms, 3×3×3 k-mesh, spin-polarised, light settings): 4 to 5 s each on 4 vCPUs (AMD EPYC).", "B3LYP relaxation, 2 runs (6 atoms, 5×5×5 k-mesh, spin-polarised, 5 steps): 3.8 to 4.4 min each on 16 vCPUs (AMD EPYC).", "Together these used 5.0 vCPU-hours."]}}